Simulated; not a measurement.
{"formula": "Sc4Rh2Pt", "space_group": "R-3m", "property": "electric field gradients and quadrupole couplings", "method": {"name": "r²SCAN", "program": "dft", "known_error": "These runs use's own PAW data, which differ from the ground state's."}, "notes": ["The gradients are for atoms at rest. Vzz is the tensor's principal value of largest size. A coupling is the size of eQVzz/h, for the isotope's tabulated quadrupole moment Q (Stone, IAEA, INDC(NDS)-0833, 2021). A site's number counts its element's sites in the structure's order.", "Spin–orbit coupling is left out, which can move the gradients at and beside Pt. In our tests it moved some heavy elements' by next to nothing, and Bi's in Bi₂Se₃ by over half.", "We haven't compared a gradient at Pt with measurement, so the known error doesn't cover it."], "caution": "Some of these results are doubtful; see the notes after them.", "structure": {"cell": {"a": 4.531, "c": 22.219}, "sites": [["Sc", "6c", 0, 0, 0.1275], ["Sc", "6c", 0, 0, 0.379], ["Rh", "6c", 0, 0, 0.252], ["Pt", "3a", 0, 0, 0]], "relaxed_in": "r²SCAN", "starting_structure": "a calculated one from the Alexandria database"}, "values": {"sites": {"Sc1": {"Vzz_1e21_V_per_m2": -3.12, "asymmetry": 0.0, "isotope": "45Sc", "quadrupole_coupling_size_MHz": 16.6, "highest_NQR_line_MHz": 3.56}, "Sc2": {"Vzz_1e21_V_per_m2": 2.66, "asymmetry": 0.0, "isotope": "45Sc", "quadrupole_coupling_size_MHz": 14.2, "highest_NQR_line_MHz": 3.03}, "Rh": {"Vzz_1e21_V_per_m2": -2.12, "asymmetry": 0.0}, "Pt": {"Vzz_1e21_V_per_m2": -1.69, "asymmetry": 0.0, "Vzz_axis": "along c (towards a neighbouring Sc)"}}}, "ground_state": {"method": "r²SCAN", "program": "dft", "energy_above_hull_meV_per_atom": 78, "magnetic_order": "none"}, "notes_on_the_results": {"notes": ["At Pt, a coarser mesh of k-points changes the gradient by 17%.", "By Löwdin's projections in the DFT code, Pt's d orbitals hold 9.00 electrons, and dxy + dx²−y² − (dxz + dyz)/2 − dz² is 0.00, with z along the axis of Vzz. These counts move charge from anions to cations, so they compare only between sites with like neighbours, and to about 0.03 electron. A positive imbalance makes Vzz more positive, but uneven p orbitals, which aren't counted, often outweigh it.", "The gradient at Pt is what is left of large parts that cancel.", "At Sc1, Sc2 and Rh, a coarser mesh of k-points may change the gradient by up to a quarter, or by 0.04 × 10²¹ V/m² where it is small."]}, "run_times": {"this_property": ["r²SCAN single point with electric field gradients (7 atoms, 2,916 k-points): 71 s on 4 vCPUs (Intel Xeon).", "r²SCAN single point with electric field gradients on a coarser k-mesh as a check (7 atoms, 1,372 k-points): 65 s on 4 vCPUs (Intel Xeon).", "r²SCAN single point (7 atoms, 864 k-points): 19 s on 4 vCPUs (AMD EPYC).", "Together these used 10 vCPU-minutes."]}}